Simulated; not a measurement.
{"film": "amorphous In–Zn oxide (In:Zn = 5:1)", "defect": "an oxygen vacancy", "series": "Oxygen vacancies in amorphous In–Zn oxide (In:Zn = 5:1), from site to site", "method": "Plane-wave PAW DFT in our DFT code, at the one k-point (¼, ¼, ¼) and at the film's own fixed lattice. r²SCAN found the structures, with the middle of a smooth cutoff at 330 eV in the searches and then at 540 eV. HSE06, DD-PBE0 and HISS are single points at those structures, at 510 eV. DD-PBE0 has 1/ε∞ = 0.244 of exact exchange, by the film's calculated ε∞, and HISS is a double range-separated hybrid. An even number of electrons was relaxed without spin, and then tested for a lower magnetic state in r²SCAN, but in the hybrids only at saddles with a narrow gap. \"HSE06, relaxed\" is no single point, but has each structure converged again in HSE06. At each charge DFT relaxed starting structures about the site, and for a full shell that stayed there a learned potential proposed more. The lowest form at the site was taken, which needn't be the lowest in the cell. Where hops were searched, it then settled, step by step, into any lower minimum that it reaches with its electrons kept, either over less than 0.2 eV or, if that minimum is no hop away, by a way no higher than its lowest hop. Values are for the settled form unless they say otherwise. A vacancy lies at that O site of the perfect film which is left over when all O are matched to those by the least movement, so it can move while trapped electrons stay on some of the same metals. An ionised one often settles at another site, and its main level then includes that move. Annealing, which wasn't done, would let an ionised one find lower sites and the glass close up further about it, and so raise its levels. A formation energy has the Fermi level at the conduction edge, counts O from ½O₂ and H from ½H₂ at rest, and has Kumagai and Oba's correction for a charge's images. A level (q/q′) is the Fermi level at which those charges tie. Levels are counted from the same method's conduction edge in the perfect cell, with its atoms at rest, so a negative one is in the gap and a positive one in the band. That edge is at Γ, from a 2×2×2 mesh. Electrons that spread over more than a quarter of the atoms are the band's, and give no value. Atoms' shares and charges, lengths and harmonic wavenumbers are r²SCAN's. A free energy adds the ideal gas and three modes for each atom that comes or goes, and no other change in the film's vibrations or edges. To see whether the glass itself had relaxed, each full shell's form was undone, with any missing O put back in the best of up to 25 holes. A form one hop away wasn't, and may include such a gain. It's the end of one of the lowest few hops, and others may end lower. In, Ga and Zn count as bonded to O within 2.65, 2.35 and 2.5 Å, and to H within 2.45, 2.2 and 2.25. A bond to O is broken or made if it passes that by 0.15 Å on both sides. Coordinates are in Å from the O, the vacant site, the H or the middle of two H.", "film's_making": "The film is modelled by 7 cubic, periodic and stoichiometric cells of 174 atoms, with no surface and no hydrogen of their own. A learned potential cooled each from a melt, at 30 K/ps from 1,900 to 700 K, at no pressure. Most compositions were cooled more slowly, but those like this one then tend to crystallise. 1 more of this film's cells was dropped for beginning to crystallise. r²SCAN relaxed the cells to zero pressure, though a cube keeps a shear stress of about 1 GPa, and aged them: it put a vacancy (neutral, and +2) or a proton at each O, or a hydride beside each metal atom, relaxed, undid that and relaxed again, and kept any form that was over 0.04 eV lower with no O–O or metal–metal bond. A wider search can still find lower ones. A sputtered or ALD film isn't made so, and its structure may differ.", "known_errors": "At 34 sites r²SCAN's search was repeated with twice the effort and another seed. Of their 60 forms, 49 kept their energy within 0.05 eV. Seven came out lower, by up to 0.4 eV (about 30% of r²SCAN's gap), and four higher, by up to 0.75. Forms in five compositions were relaxed again in cells eight times as large, in r²SCAN at the lower cutoff and with no new search. Some bare vacancies then gave their electrons to the band, and fell by 0.4 to 1.5 eV (30% of r²SCAN's gap or more), so the small cell can hold forms that a film wouldn't. They were all three neutral ones whose filled level lay within 0.3 eV of the conduction edge, three of 13 from there to 0.7, and seven of nine at +1 within 0.6, but none of 13 deeper forms. With electrons kept at the defect, 39 levels moved by 0.05 eV (root mean square; 4% of that gap), and 81 formation energies by 0.06, but 20 others, in which more than five atoms move over 0.5 Å, by 0.18 (15%). At the same structures, 16 r²SCAN levels differed in VASP by 0.04 eV, and 40 formation energies by 0.07 (root mean squares; 3 and 5% of the gap). From each method's conduction edge, 29 levels lay on average 0.57 eV higher in r²SCAN than in the RPA with G₀W₀'s edge, and 0.40 higher in HSE06 (19 and 14% of G₀W₀'s gap). DD-PBE0's and HISS's differed from the RPA's by 2 and 5% of it (root mean squares), though their gaps are 17% wider. Where the ionised vacancy barely stays at its site, how far it settles depends on the search. ", "lab_check": "We found no measured thermodynamic level or formation energy of this defect in an amorphous film, so those and their trends with composition are unchecked. In crystalline ZnO, each method makes the vacancy deep, with no stable +1 charge, as is observed. Its filled level's depth there was 32% (1.0 eV) less than its absorption peak's energy in HSE06, which misses our bar of 0.8 eV, and 9 to 11% less in DD-PBE0 and HISS. With no bar set, 53 neutral vacancies' filled levels in amorphous InGaZnO₄ were compared with the mean optical depths of states in two sorts of transistor, which were put down to vacancies only by comparison with DFT. On average HSE06's were 17 and 31% too shallow, DD-PBE0's 36 and 13% too deep, and HISS's within 15%. HSE06's gap of amorphous InGaZnO₄ is 21% under measured ones, and DD-PBE0's and HISS's are 8 to 9% over.", "cell": {"atoms": "In60 Zn12 O102", "side_Å": 13.24, "film's_density_g/cm³": 6.63}, "site": "cell 3, site 139 (In3Zn), an O that was chosen at random, apart from its cell's others", "that_O_in_the_perfect_film": {"its_metals_(and_how_many_O_each_has)": "Zn at 2.07 Å (4 O), In at 2.16 Å (5 O), In at 2.19 Å (6 O), In at 2.33 Å (6 O)", "Bader_charge_e": -1.31, "electron's_potential_energy_over_the_mean_at_O_eV": -0.2, "atoms_within_3.5_Å_xyz": "O 0.00 0.00 0.00; Zn -1.53 1.19 0.74; In 0.45 -1.40 1.59; In -1.17 -1.49 -1.10; In 1.06 0.76 -1.94; O 2.68 0.92 -0.38; O -0.11 2.58 1.31; O -0.82 -0.20 -2.77; O -0.71 -2.80 0.48; In 1.96 1.67 1.50; O -2.91 -0.31 -0.88; O 1.93 -0.18 2.46; O -0.34 2.30 -2.14; O 1.94 -2.47 0.54; O -2.45 0.19 2.07; In 3.14 -1.27 -0.71"}, "cell's_gap_eV": {"r²SCAN": 0.94, "HSE06": 1.91, "DD-PBE0": 2.54, "HISS": 2.8, "HSE06, relaxed": 2.0}, "calculated_static_permittivity_in_the_correction": 15.4, "charges": [{"charge": "+2", "starting_structures": "28, of which 3 went to another place or bonding", "has_settled_at_another_O_site": {"its_metals_(and_how_many_O_each_has)": "In at 2.10 Å (6 O), In at 2.13 Å (5 O), In at 2.17 Å (6 O), In at 2.39 Å (6 O)", "Bader_charge_e": -1.29, "electron's_potential_energy_over_the_mean_at_O_eV": 0.13}, "from_the_chosen_site_Å": 2.93, "film's_change": {"furthest_move": "O by 2.73 Å", "move_over_0.5_Å": "11 O, 6 In and 1 Zn", "bonds_broken": "9 In–O and 1 Zn–O", "bonds_made": "9 In–O and 2 Zn–O"}, "atoms_within_3.5_Å_xyz": "In -0.43 1.31 -1.42; O 0.93 -0.08 -2.24; In 1.36 1.57 1.33; O -1.91 -0.28 -1.59; O 2.50 0.26 0.13; O -0.95 -2.18 1.18; O 0.54 2.67 -0.20; O 0.17 0.75 2.75; In -2.56 -1.30 0.17; O 0.42 -2.63 -1.20; In 2.24 -1.65 -1.05; Zn -1.66 1.20 2.42; In -0.55 -1.53 -2.84; O -3.04 0.47 1.27", "formation_energy_eV": {"r²SCAN": 1.38, "HSE06": 1.37, "DD-PBE0": 1.95, "HISS": 2.37, "HSE06, relaxed": 1.5}, "of_which_the_images'_correction_in_r²SCAN_eV": 0.19, "a_lower_form_one_hop_away": {"hop": "the vacancy moves", "barrier_in_r²SCAN_eV": 0.81, "formation_energy_eV": {"r²SCAN": 1.25, "HSE06": 1.32, "DD-PBE0": 1.89, "HISS": 2.38, "HSE06, relaxed": 1.46}}, "formation_energy_at_the_chosen_site,_before_it_settles_eV": {"r²SCAN": 1.79, "HSE06": 1.9, "DD-PBE0": 2.48, "HISS": 3.03, "HSE06, relaxed": 1.97}}, {"charge": "+1", "starting_structures": "3, of which 3 gave electrons to the conduction band", "no_form": "r²SCAN found none here, and the hybrids weren't tried."}, {"charge": "0", "starting_structures": "39, of which 13 gave electrons to the conduction band", "trapped_electrons": {"of_the_highest_filled_level": "In with 4 O has 17% (and gains 0.51 e), In with 5 O has 7% (and gains 0.25 e)", "closest_of_those_metals": "In–In at 3.01 Å, against 3.14 in the perfect film"}, "film's_change": {"furthest_move": "Zn by 1.27 Å", "move_over_0.5_Å": "1 Zn, 1 In and 1 O", "bonds_broken": "1 In–O", "bonds_made": "1 In–O and 1 Zn–O"}, "atoms_within_3.5_Å_xyz": "In 0.39 -1.17 1.54; In -1.18 -1.49 -1.01; In 1.15 0.76 -2.07; O -0.77 -0.21 -2.66; O 2.63 0.86 -0.40; O -0.71 -2.82 0.54; O -2.90 -0.30 -0.87; O -0.29 2.26 -2.12; O 1.89 -2.41 0.58; O 2.02 -0.18 2.48; O -0.69 2.82 1.40; O -2.51 0.25 2.08; Zn -2.46 1.95 1.16; In 2.60 1.62 1.64; In 3.14 -1.33 -0.73", "trapped_electrons'_Kohn–Sham_level_eV": {"r²SCAN": 0.15, "HSE06": -0.1, "DD-PBE0": -0.64, "HISS": -0.28, "HSE06, relaxed": -0.46}, "formation_energy_eV": {"r²SCAN": 3.65, "HSE06": 3.64, "DD-PBE0": 3.68, "HISS": 4.42, "HSE06, relaxed": 3.59}}], "level_(+2/0)_from_the_conduction_edge_eV": {"r²SCAN": 1.14, "HSE06": 1.14, "DD-PBE0": 0.87, "HISS": 1.02, "HSE06, relaxed": 1.05}, "that_level_with_the_lower_forms_one_hop_away_eV": {"r²SCAN": 1.2, "HSE06": 1.16, "DD-PBE0": 0.89, "HISS": 1.02, "HSE06, relaxed": 1.07}, "stable_charge_at_the_conduction_edge,_before_any_hop": {"r²SCAN": "+2", "HSE06": "+2", "DD-PBE0": "+2", "HISS": "+2", "HSE06, relaxed": "+2"}, "those_methods_agree_on_it": true, "levels_with_every_charge_at_the_chosen_site_eV": {"(+2/0)": {"r²SCAN": 0.93, "HSE06": 0.87, "DD-PBE0": 0.6, "HISS": 0.69, "HSE06, relaxed": 0.81}}, "notes": ["At charge +2, the film doesn't go back once the defect is undone, but in r²SCAN stays 0.24 eV over where it began.", "At charge 0, in r²SCAN, HSE06 and HISS, the highest filled level lies over the conduction edge or within 0.3 eV of it, so in a larger cell the band may take its electrons.", "At charge 0, r²SCAN's search found a way under 0.2 eV high on which it gives electrons to the conduction band."], "note_on_the_runs": "A run of rough relaxations has up to four, with the time of all and the steps of the longest.", "run_times": ["rough r²SCAN relaxations of a search, in our DFT code, 26 runs (173 to 174 atoms): 53 to 503 s each on 8 vCPUs (AMD EPYC, Intel Xeon).", "relaxations with a learned potential, and not DFT, 2 runs (173 atoms): 7 to 8 s each on one shared H100.", "rough r²SCAN relaxations of a search, in our DFT code, 17 runs (173 to 174 atoms): 133 to 1,106 s each on 4 vCPUs (AMD EPYC).", "r²SCAN relaxation and single point, in our DFT code, 5 runs (173 to 174 atoms): 168 to 485 s each on 8 vCPUs (AMD EPYC, Intel Xeon).", "single points in HSE06, DD-PBE0, HISS, with the search for lower states, in our DFT code, 4 runs (173 to 174 atoms): 46 to 55 s each on one H100.", "HSE06 relaxation and single point, in our DFT code, 4 runs (173 to 174 atoms): 23 to 26 s each on one H100.", "the molecule O₂ in each method, in our DFT code (2 atoms): 76 s on one H200.", "r²SCAN force constants by finite differences, in our DFT code (174 atoms): 288 s on 8 vCPUs (AMD EPYC).", "single points in r²SCAN, HSE06, DD-PBE0, HISS, with the search for lower states, in our DFT code (174 atoms): 148 s on one H100.", "single points in HSE06, with the search for lower states, in our DFT code (174 atoms): 44 s on one H100."]}